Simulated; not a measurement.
{"formula": "SrLaAgSn", "space_group": "F-43m", "property": "band gap", "method": {"name": "HSE06, without phonons or spin–orbit coupling, but for the values that name the coupling", "program": "dft", "known_error": "In our tests HSE06 closed several narrow gaps, of up to 0.3 eV, and an optical one of 0.75 eV. A zero can also be false where the real crystal has a lower symmetry."}, "structure": {"cell": {"a": 7.859}, "sites": [["Sr", "4a", 0, 0, 0], ["La", "4b", 0.5, 0.5, 0.5], ["Ag", "4c", 0.25, 0.25, 0.25], ["Sn", "4d", 0.75, 0.75, 0.75]], "relaxed_in": "r²SCAN", "starting_structure": "a calculated one from the Alexandria database"}, "values": {"band_gap_eV": 0.0, "band_gap_with_spin_orbit_eV": 0.0}, "ground_state": {"method": "r²SCAN", "program": "dft", "energy_above_hull_meV_per_atom": 65, "band_gap_eV": 0.0, "band_gap_with_spin_orbit_eV": 0.0, "magnetic_order": "none"}, "notes_on_the_results": {"notes": ["The valence and conduction bands overlap, by at least 0.31 eV.", "When HSE06 is made self-consistent with spin–orbit coupling, any gap is still under 0.05 eV."]}, "run_times": {"this_property": ["HSE06 single point with band energies (4 atoms, 5×5×5 k-mesh, bands at 5 k-points): 18 s on 16 vCPUs (AMD EPYC).", "HSE06+SOC single point with band energies (4 atoms, 5×5×5 k-mesh, bands at 3 k-points): 1.9 min on 16 vCPUs (AMD EPYC).", "Together these used 35 vCPU-minutes."]}}